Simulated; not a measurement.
{"formula": "Bi2Te2O5(TeO3)2", "space_group": "P2_1/c", "property": "point defect", "of": {"defect": "Bi on Te's site", "site": ["Te", "4e", 0.1827, 0.6431, 0.0722]}, "method": {"name": "r²SCAN supercell at one k-point, searched from several starting structures in PBEsol, corrected for its size, and set against HSE06's band edges", "program": "VASP 6.6.1, with our DFT code for the band edges and the permittivity, and pydefect 0.10.1 for the correction", "known_error": "This sort of defect wasn't checked systematically, but donors' levels deeper than 0.1 eV were 0.4 eV from measured ones on average, and anion vacancies' 0.6 eV, and localised holes were up to 0.8 eV too deep; formation energies were 0.5 eV off for Schottky and Frenkel pairs, nearly all in halides, and a like calculation of neutral oxygen vacancies was 0.8 eV off."}, "notes": ["Only the nearest neighbours are listed, so longer bonds may be left out. In such a compound of Bi, HSE06's gap may be too wide as well as too narrow, and the levels' depths err with it. The edges' error also passes into the formation energies of charged states, and of those with a shallow or localised carrier.", "The remaining notes are on the crystal's structure and ground state.", "Without spin–orbit coupling, the gap in r²SCAN of a compound of Pb, Bi or Po can be far wider than the real one, as it is in PbTe and Bi₂Te₃.", "With spin–orbit coupling a gap in r²SCAN is usually too narrow, so it needn't be nearer the real one than the gap without."], "caution": "Some of these results are doubtful; see the notes after them.", "values": {"host_band_gap_eV": 4.07, "stable_charges": null, "transition_levels": [{"charges": "0/-1", "above_valence_band_eV": null, "below_conduction_band_eV": null}], "formation_energy_with_fermi_level_at_valence_band_top_eV": {"0": null, "-1": 2.47}, "formation_energy_with_fermi_level_in_mid_gap_eV": 0.44, "growth_for_these_energies": {"favours_the_defect": "most", "chemical_potentials_from_elements_at_0_K_eV": {"Bi": -1.67, "Te": -0.74}, "in_equilibrium_with": ["solid Bi₂O(TeO₃)₂ from the Materials Project", "solid BiTeO₄ from the Materials Project"]}, "opposite_growth": {"chemical_potentials_from_elements_at_0_K_eV": {"Bi": -1.25, "Te": 0.0}, "in_equilibrium_with": ["elemental Te", "solid TeO₂ from the Materials Project"], "adds_to_formation_energy_eV": 0.32}, "unpaired_electrons": {"0": 1, "-1": 0}}, "structure": {"cell": {"a": 7.019, "b": 8.015, "c": 19.64, "beta": 105.76}, "sites": [["Bi", "4e", 0.143, 0.1183, 0.0778], ["Bi", "4e", 0.347, 0.6106, 0.915], ["Te", "4e", 0.0351, 0.1643, 0.2542], ["Te", "4e", 0.1827, 0.6431, 0.0722], ["Te", "4e", 0.3395, 0.1197, 0.926], ["Te", "4e", 0.4874, 0.0846, 0.7424], ["O", "4e", 0.0571, 0.6762, 0.9702], ["O", "4e", 0.0637, 0.6466, 0.3444], ["O", "4e", 0.0991, 0.0717, 0.958], ["O", "4e", 0.2062, 0.5226, 0.7666], ["O", "4e", 0.2077, 0.154, 0.7493], ["O", "4e", 0.2439, 0.169, 0.3925], ["O", "4e", 0.321, 0.6544, 0.5836], ["O", "4e", 0.3673, 0.519, 0.0373], ["O", "4e", 0.3856, 0.6033, 0.1885], ["O", "4e", 0.4616, 0.1724, 0.0218], ["O", "4e", 0.4765, 0.224, 0.6649]], "relaxed_in": "r²SCAN", "starting_structure": "a measured one from the Crystallography Open Database"}, "ground_state": {"method": "r²SCAN", "program": "our DFT code", "energy_above_hull_meV_per_atom": 0, "magnetic_order": "none"}, "notes_on_the_results": {"notes": ["Charges from +1 to −1 were calculated, in a supercell of 136 atoms whose images lie 10.7 Å apart. There, at one mean-value k-point, away from Γ, VASP relaxed ten defect structures with PBEsol, and then, with r²SCAN, the best at each charge that the defect held. A relaxation stops, often at its first step in the second functional, once it is predicted to gain under 4 meV more in the first or 8 meV in the second, and that gain is counted. One that runs out of steps may have up to 50 meV left. The size correction (after Kumagai and Oba) uses a static permittivity of 25 to 30 by axis. Of three sites it is on the one that is lowest at a charge of −1, by 0.00 and 0.06 eV in PBEsol. Its other charges were started only there, and on another site its levels may differ. Of the four sites that Te has, only three were calculated.", "Aligned by the mean electrostatic potential, HSE06's valence-band top lies 0.50 eV below r²SCAN's, and its conduction-band bottom 0.27 eV above r²SCAN's, whose gap is 3.30 eV with the supercell's settings. These values leave out spin–orbit coupling, which narrows the ground state's gap by 0.27 eV. Unless it is said below, a deep level stays put while those edges move, so its depth changes by that edge's shift.", "At a charge of −1, it has 4 O at 2.14 to 2.51 Å, where Te had 4 O at 1.87 to 2.36 Å. At a charge of +1, it has 4 O at 2.13 to 2.45 Å, where Te had 4 O at 1.87 to 2.36 Å (of which 1 O is now 2.68 Å away), and 2 O atoms have moved 1.3 to 1.4 Å off their sites.", "The following capture's numbers are only for information, and aren't settled, since the energy of one of its two charges isn't. At a charge of 0 the defect can capture an electron from the conduction-band bottom, which frees 3.32 eV. The atoms then move, by 6.4 amu^½ Å in mass-weighted distance, and give 1.36 eV to phonons, so the emission peaks at 1.95 eV. Of that relaxation, 0.19 eV is the correction for the cell's size, mostly for the ions' polarisation beyond it. The motion and its forces are only those within the cell. By the forces that set off that motion, the phonons' mean energy is 49 meV, and so the Huang–Rhys factor is 28. That makes the band 0.61 eV wide at half its height in the cold, and 0.71 eV at 300 K. The two states' parabolas cross 0.70 eV up, which is the classical barrier to capture without light. Any error in HSE06's gap passes into these energies. This capture is at the level (0/−1), 0.75 eV above the valence-band top and 3.32 eV below the conduction-band bottom. That isn't among the levels above, since the state at a charge of 0 misses being stable by 0.42 eV where it comes nearest. In that state the hole traps itself. 26% of its orbital is on one Te, with 49% in all on four O nearby. The Te's 4 bonds to O, of 1.89 to 2.38 Å, change by between −0.22 and +0.04 Å. A bond forms between one O and one Te, which close from 2.87 to 2.14 Å.", "At a charge of +1, but for the move of the valence-band top to HSE06's, holes are bound hardly more deeply than in the perfect crystal, if at all, and may lie on the host. So that charge isn't counted. The charge 0 misses being stable by 0.42 eV. But its hole is taken to move with the valence-band top from r²SCAN to HSE06, which adds 0.50 eV, while those at +1 aren't, in much the same structure. So it may be stable, and its energy and levels aren't settled. Whether a charge more positive than 0 is stable isn't known, since that turns on an energy that this method can't give.", "These numbers aren't settled, and are only for information. The charges that came out stable are +1 and −1. With the Fermi level at the valence-band top, the formation energy came out at 0.13 eV at a charge of +1 and 1.72 eV at 0. A localised carrier's energy is from an orbital of the distorted cell without it, and moves with its band edge from r²SCAN to HSE06. Counted from the valence-band top, the runs put the level (+1/−1) at 1.17 eV.", "O₂ is taken as no richer than at 1000 K and 1 bar, and all else is at 0 K. With the Fermi level less than 1.60 eV below the conduction-band bottom its energy is below zero, so it would form until it had pushed the Fermi level back.", "The remaining notes are on the crystal's structure and ground state.", "The ground state's band edges weren't searched for again with spin–orbit coupling, so its gap with that may be too wide."]}, "run_times": {"this_property": ["Our DFT code, r²SCAN single point (68 atoms, 12 k-points): 15 s on 16 vCPUs (AMD EPYC).", "Our DFT code, HSE06 single point with band energies (68 atoms, 4 k-points, bands at 3 k-points): 6.6 min on 32 vCPUs (AMD EPYC).", "Our DFT code, r²SCAN single point with band energies (68 atoms, 24 k-points, bands at 4 k-points): 29 s on 16 vCPUs (AMD EPYC).", "Our DFT code, r²SCAN DFPT Γ-point phonons, permittivity and Born charges with their ground state (68 atoms, 12 k-points, further k-points of its own for the field's response): 11 min on 16 vCPUs (AMD EPYC).", "Our DFT code, r²SCAN DFPT Γ-point phonons with their ground state (68 atoms, 40 k-points): 42 min on 16 vCPUs (AMD EPYC).", "pydefect, finite-size charge corrections, 18 runs: 2 to 7 s each on 4 vCPUs, summing to 66 s.", "Its runs, timed or not, include those on the perfect crystal, and any on an element, but not those behind its hull of competing phases."]}}